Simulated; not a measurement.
{"formula": "Na2V3O7", "space_group": "P-3", "property": "relaxed structure and formation energy", "method": {"name": "r²SCAN+U (U = 1 eV on V)", "program": "dft", "known_error": "On oxides and halides with a U in our tests, it missed measured formation enthalpies by 0.03 eV per atom and volumes by 1% on average. Its competing phases and elements may have used any of our builds. Put on one zero, their energies agreed within 0.13 meV per atom in nine of ten, but about one magnetic run in fifty ended in another state."}, "notes": ["A learned potential took the relaxation's first steps, and DFT finished it. No distortion of lower symmetry was looked for, except any that an order of spins or orbitals brings, so the crystal may be unstable against one.", "The hull is built from a list of measured and predicted phases of these elements, in the same method. Most of those were relaxed by a learned potential and then loosely by DFT, which in a few left the potential's cell as it was.", "The energies of the metals with a U, and of O₂, F₂ and Cl₂, each have a shift that is fitted to measured formation enthalpies.", "A label such as Na1 counts that element's sites, in the structure's order.", "The formation energy is relative to bcc Na, V's fitted energy and O₂'s fitted energy.", "In our tests on six oxides and oxyhalides of Ti or V with one d electron, the gap in r²SCAN with a U was 0.1 to 0.7 eV too narrow in three, but about 0.8 too wide in the three whose measured gaps are only 0.1 to 0.2 eV.", "r²SCAN+U can choose the wrong magnetic order, or give one to a crystal that really has none.", "A U can give moments to a compound with one d electron that really has none, as it does the metal SrVO₃, and VO₂, whose ions really pair."], "caution": "Some of these results are doubtful; see the notes after them.", "structure": {"cell": {"a": 10.878, "c": 9.516}, "sites": [["Na", "1a", 0, 0, 0], ["Na", "1b", 0, 0, 0.5], ["Na", "2d", "1/3", "2/3", 0.0702], ["Na", "2d", "1/3", "2/3", 0.427], ["Na", "6g", 0.0301, 0.507, 0.748], ["V", "6g", 0.1075, 0.7893, 0.9016], ["V", "6g", 0.1331, 0.3173, 0.5997], ["V", "6g", 0.1466, 0.83, 0.2506], ["O", "6g", 0.0249, 0.7257, 0.7109], ["O", "6g", 0.0545, 0.2966, 0.7895], ["O", "6g", 0.0617, 0.8251, 0.4318], ["O", "6g", 0.0825, 0.2482, 0.0674], ["O", "6g", 0.1463, 0.6658, 0.9388], ["O", "6g", 0.1688, 0.4783, 0.5631], ["O", "6g", 0.2091, 0.7213, 0.2528]], "relaxed_in": "r²SCAN+U (U = 1 eV on V)", "before_relaxation": {"source": "a calculated one from the Materials Project", "space_group": "P-3", "cell": {"a": 11.094, "c": 9.701}, "sites": [["Na", "1a", 0, 0, 0], ["Na", "1b", 0, 0, 0.5], ["Na", "2d", "1/3", "2/3", 0.0682], ["Na", "2d", "1/3", "2/3", 0.4296], ["Na", "6g", 0.0293, 0.5078, 0.7489], ["V", "6g", 0.1098, 0.7928, 0.901], ["V", "6g", 0.1301, 0.3162, 0.6], ["V", "6g", 0.1484, 0.8331, 0.2505], ["O", "6g", 0.0277, 0.7296, 0.7113], ["O", "6g", 0.0513, 0.2951, 0.7889], ["O", "6g", 0.064, 0.826, 0.4324], ["O", "6g", 0.0804, 0.2474, 0.0671], ["O", "6g", 0.1487, 0.6684, 0.937], ["O", "6g", 0.166, 0.4783, 0.5645], ["O", "6g", 0.2149, 0.7271, 0.2522]]}}, "values": {"formation_energy_eV_per_atom": -2.426, "energy_above_hull_meV_per_atom": 13, "band_gap_eV": 2.07, "gap_is_direct": true, "least_direct_gap_eV": 2.07, "density_g_per_cm3": 3.18, "volume_Å3_per_atom": 13.54, "magnetic_order": "ferromagnetic", "kind_of_order_is_decided_in_this_method": false, "net_moment_μB_per_formula_unit": 3.0, "dimensions_of_bonding": 3, "is_polar": false, "nearest_neighbours_Å": {"V–O": 1.63, "Na–O": 2.33}, "neighbours": {"Na1": "6 O at 2.47 Å", "Na2 and Na3": "6 O at 2.38 to 2.45 Å", "Na4": "6 O (3 at 2.33 and 3 at 2.39 Å)", "Na5": "5 O at 2.39 to 2.54 Å", "V1, V2 and V3": "5 O (1 at 1.63 and 4 at 1.92 to 1.99 Å)", "O1, O3 and O4": "3 V at 1.92 to 1.99 Å and 1 Na at 2.40 to 2.47 Å", "O2": "3 V (1 at 1.92, 1 at 1.95 and 1 at 1.96 Å) and 1 Na at 2.46 Å", "O5 and O6": "1 V at 1.63 Å and 2 Na at 2.33 to 2.44 Å", "O7": "1 V at 1.63 Å and 3 Na (1 at 2.39, 1 at 2.45 and 1 at 2.54 Å)"}, "shortest_distances_of_other_pairs_Å": {"V–V": 2.99, "Na–V": 3.11, "Na–Na": 3.39}, "lowest_mixture_of_other_formulas": [{"formula": "Na3V5O12", "space_group": "Ia-3d", "share_of_atoms": 0.833, "formation_energy_eV_per_atom": -2.457, "structure_is_from": "Alexandria"}, {"formula": "NaVO2", "space_group": "R-3m", "share_of_atoms": 0.167, "formation_energy_eV_per_atom": -2.346, "structure_is_from": "the Materials Project"}], "energy_above_that_mixture_meV_per_atom": 13}, "measured": ["Measured on Na2V3O7 (P31c): volume 13.60 Å³/atom (diffraction)."], "notes_on_the_results": {"notes": ["Through their 6 O, Na1 and Na2 each share edges with 6 V, and corners with 6 V. Through their 6 O, Na3 and Na4 each share a face with 1 Na, and corners with 6 Na (Na–O–Na 100 to 123°) and 6 V. Through its 5 O, Na5 shares edges with 3 V, and corners with 4 Na (Na–O–Na 100 to 123°) and 3 V. Through their 5 O, V1 and V2 each share edges with 2 Na and 2 V, and corners with 2 Na and 4 V (V–O–V 117 to 144°). Through its 5 O, V3 shares edges with 1 Na and 2 V, and corners with 5 Na and 4 V (V–O–V 117 to 144°).", "Another structure of this formula, one from the Materials Project in space group P-31c, lies 1 meV per atom above the crystal, which counts as a tie, and has nearly the same volume.", "The magnetic order is undecided, since the lowest states are too close to rank with confidence.", "Occupations of the d shells' natural orbitals, out of 1 for each spin, with U = 1 eV on V: V1, majority 0.98, 0.37, 0.32, 0.28, 0.25 and minority 0.30, 0.26, 0.23, 0.22, 0.08; V2, majority 0.98, 0.37, 0.31, 0.28, 0.26 and minority 0.30, 0.25, 0.24, 0.22, 0.08; V3, majority 0.98, 0.37, 0.30, 0.29, 0.26 and minority 0.30, 0.25, 0.24, 0.23, 0.08.", "The electrons with a U may settle in several states, and this is the lowest that a search found in this cell.", "The band gap is direct, at Γ. Both edges of the gap belong to the majority spin. The valence bands are as high at M, to within 0.01 eV."]}, "run_times": {"relaxation_and_ground_state": ["The learned potential PET-OMat, first guess at the structure, which DFT may not use (72 atoms): 15 s on 4 vCPUs (AMD EPYC).", "r²SCAN+U single point, 93 runs: from 11 s (72 atoms, 12 k-points, light settings) to 6.0 min (72 atoms, 4×4×4 k-mesh, spin-polarised) on 16 vCPUs, summing to 89 min.", "r²SCAN+U search for the lowest filling of the orbitals, 2 runs (72 atoms, 3 k-points, spin-polarised, light settings): 1.8 to 2.3 min each on 4 vCPUs (Intel Xeon).", "r²SCAN+U relaxation, 4 runs (72 atoms, 12 k-points, spin-polarised): from 33 s to 2.3 min (both of those: 5 steps) on 16 vCPUs (Intel Xeon), summing to 5.5 min.", "r²SCAN+U single point with band energies, 2 runs (72 atoms, 4×4×4 k-mesh, spin-polarised): 71 s (bands at 15 k-points) and 2.2 min (bands at 26 k-points) on 16 vCPUs (Intel Xeon).", "Together these used 26 vCPU-hours."]}}